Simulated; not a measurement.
{"material": "amorphous SiO₂/largely crystalline HfO₂ with an oxide layer of 75% Ti and 25% Nb", "family": "dipole layers between amorphous silica and largely crystalline hafnia", "design": {"dopant": "Ti", "codopant": "Nb", "share": 25}, "added_cations_1e14_per_cm2": {"Nb": 1.81, "Ti": 5.44}, "method": "Learned potentials made this structure. NEP89 quenched the two films, and PET-MAD relaxed them, and then, with every mass set to 25 u, melted the middle of the stack at 5000 K, held it at 3200 K for 4.5 ps, cooled it to 1400 K in 9 ps and then to 100 K, and relaxed it. r²SCAN at 500 eV (PAW, Γ point, dipole correction) then relaxed it for up to 12 steps, towards 0.12 eV/Å. Atoms tagged 0 stayed where the potentials put them, and those tagged 2 moved as one body. The undoped stacks' and crystalline oxides' values were calculated beforehand in the DFT code, with the same PAW files. A threshold shift is the vacuum step of a blank, which is the same stack with a layer of HfO₂, less this stack's.", "check_against_measurements": "This method missed its check: for six elements, differences between mean shifts were 0.32 V off, where 0.25 was allowed and predicting no change gives 0.44. That supports a large change's direction, and not its size. The other quantities are unchecked. No measured shift was compared for Nb. Measured with Ti alone, in other stacks: about +0.25 V for 1 nm of its oxide (Maeng et al., Applied Physics Letters 96, 082905, 2010).", "limits": "There is no silicon channel, gate metal or fixed charge, and the layer was put at the interface by hand. The potentials have no explicit long-range electrostatics. PET-MAD's energies favour large dipoles more than r²SCAN's do, so it probably exaggerates differences between layers. The slab's free faces can set its gap. The melt's height is fixed by an assumed volume for each oxide, which the added thickness mostly repeats.", "note": "This is one small glass. Its step scatters from glass to glass by 0.6 to 1.2 V, depending on the layer, so only the mean of many is a prediction. A state's shares are as the DFT code divides it among the atoms, and another division would give other shares.", "zero_of_the_shifts": "The blank only adds HfO₂ to HfO₂, which should shift nothing, yet its vacuum step lies 0.26 ± 0.05 V from that of the stack with no layer, for an unknown cause. So the zero of these shifts is unsure by about that much, and those from the blank were mostly more negative than the measured ones. This layer's mean shift is negative from the blank and positive from the stack with no layer, so the calculation doesn't show which way it moves a threshold.", "threshold_shift_of_all_cells_V": {"mean": -0.107, "standard_error": 0.066, "cells": 125, "mean_from_the_stack_with_no_layer": 0.155}, "r2SCAN": {"vacuum_step_hafnia_less_silica_eV": -2.064, "slab_gap_eV": 3.508, "highest_filled_state_shares": {"O": 0.92, "Si": 0.01, "Hf": 0.03, "Nb": 0.0, "Ti": 0.04}, "lowest_empty_state_shares": {"O": 0.21, "Si": 0.0, "Hf": 0.05, "Nb": 0.06, "Ti": 0.68}, "threshold_shift_V": 0.493, "largest_force_left_eV_per_angstrom": 0.083, "dopants": {"Nb": {"effective_coordination_number": 4.18, "oxygen_bond_angstrom": 1.869, "share_of_its_oxygens_on_Si": 0.11, "share_of_its_oxygens_on_Hf": 0.56}, "Ti": {"effective_coordination_number": 4.13, "oxygen_bond_angstrom": 1.865, "share_of_its_oxygens_on_Si": 0.39, "share_of_its_oxygens_on_Hf": 0.43}}, "Si_O_Si_bridges": 42, "oxygens_on_one_Si": 12, "O_O_bonds": 0}, "structure_from_the_learned_potentials": {"cell_angstrom": [10.5, 10.5, 29.0], "elements": "O Si Si O O Si Si O O Si O O O O O O Si Si O O O O O Si O O O O O Si O O Si Si Si O O O O O Si O Si O O Si O Si O O O O O O Si Si Si O Si O Si O O O O O Si Si Si O O O O O O O Hf O O Hf Hf O Hf O Hf O O Hf O O O Hf O O Hf O Hf O O Hf O O O O Hf O O O Hf Hf O O O Hf O Hf O Hf O O O Hf O Hf O Hf O O O Hf O O Hf O O Hf O Hf O O O Hf O O O Nb O O Nb O O O O O Ti O O O O O Ti O O Ti O Ti Ti O Ti", "tags": "0111011010010010000011001111000001011000110100110100011000110100110110001221211212112121121222211112112222122112222121112112211212111221221121221111111111111111111111111", "positions_angstrom": [[3.617, 1.126, 7.275], [2.193, 10.365, 12.762], [6.268, 8.418, 13.688], [8.099, 1.022, 10.127], [2.63, 7.328, 5.448], [9.683, 2.119, 13.867], [1.406, 1.93, 10.671], [6.095, 4.151, 5.685], [1.452, 3.516, 11.035], [1.507, 3.139, 6.071], [9.418, 0.23, 5.902], [2.046, 8.084, 9.985], [2.141, 4.634, 5.832], [0.182, 6.115, 5.894], [6.222, 2.924, 10.022], [10.441, 2.784, 5.739], [6.279, 2.517, 5.876], [1.749, 6.162, 6.224], [7.219, 9.412, 6.754], [8.988, 1.961, 7.825], [5.564, 0.464, 10.482], [0.109, 10.177, 16.147], [2.459, 2.173, 5.174], [8.832, 9.543, 6.855], [6.812, 1.94, 12.31], [4.6, 8.492, 10.861], [7.853, 6.853, 10.813], [1.39, 9.04, 12.286], [9.32, 8.074, 6.459], [2.61, 7.685, 8.544], [4.846, 8.746, 6.215], [6.202, 2.205, 7.474], [6.778, 5.261, 6.676], [6.681, 6.16, 11.713], [9.443, 6.507, 6.83], [1.491, 1.137, 12.083], [9.198, 0.595, 13.678], [1.699, 2.822, 7.666], [9.465, 6.393, 8.462], [7.808, 2.2, 5.424], [1.129, 7.808, 11.285], [5.556, 6.071, 10.554], [3.26, 8.761, 5.992], [10.152, 7.787, 10.647], [5.09, 1.649, 5.159], [9.194, 1.832, 6.2], [2.725, 1.638, 9.75], [5.022, 9.883, 11.538], [9.324, 9.931, 8.353], [9.746, 5.146, 10.738], [3.969, 6.852, 8.858], [2.619, 8.9, 7.469], [6.53, 4.688, 8.176], [2.826, 10.202, 16.688], [6.719, 1.566, 10.732], [3.077, 2.262, 8.302], [6.088, 8.315, 7.121], [6.265, 6.781, 6.631], [9.275, 6.552, 10.084], [3.726, 10.412, 12.3], [3.602, 1.123, 5.644], [0.146, 1.34, 9.828], [8.343, 5.433, 6.331], [1.749, 6.509, 7.832], [9.066, 8.188, 18.584], [2.251, 10.392, 14.382], [5.746, 3.326, 8.553], [9.296, 0.93, 9.053], [5.122, 7.422, 9.784], [5.972, 8.356, 8.754], [3.092, 10.142, 5.141], [4.138, 3.494, 8.402], [2.875, 2.457, 16.259], [0.265, 7.893, 21.835], [0.314, 9.644, 23.79], [8.921, 0.521, 18.923], [1.679, 9.643, 22.315], [10.482, 4.99, 13.967], [6.211, 9.617, 12.589], [6.928, 2.636, 22.334], [0.144, 7.731, 19.753], [5.517, 0.891, 21.845], [0.298, 4.506, 19.681], [7.132, 4.382, 18.419], [9.52, 4.387, 23.426], [4.177, 2.793, 20.046], [8.372, 9.64, 23.855], [5.483, 4.356, 19.656], [9.062, 3.11, 16.882], [8.04, 4.386, 22.047], [10.306, 7.966, 14.511], [6.928, 6.137, 22.333], [3.115, 9.641, 23.849], [8.374, 6.14, 23.855], [1.679, 2.642, 22.312], [6.603, 7.752, 18.117], [5.361, 7.666, 19.676], [9.972, 5.229, 17.967], [9.511, 2.872, 19.688], [6.931, 9.638, 22.329], [1.109, 9.69, 19.979], [4.266, 5.955, 19.038], [5.558, 2.636, 23.806], [5.513, 4.386, 21.847], [1.678, 6.143, 22.315], [2.794, 7.893, 22.031], [8.32, 5.785, 16.298], [8.043, 7.888, 22.042], [9.518, 7.889, 23.425], [7.994, 2.472, 18.412], [9.378, 6.095, 20.087], [5.514, 7.882, 21.846], [8.373, 2.636, 23.859], [9.52, 0.889, 23.424], [5.559, 6.134, 23.806], [9.07, 9.579, 14.909], [0.263, 4.391, 21.834], [5.321, 1.0, 19.785], [1.16, 1.345, 17.949], [4.789, 3.413, 17.765], [0.315, 2.642, 23.791], [2.809, 2.508, 18.521], [6.709, 2.586, 20.201], [4.261, 4.39, 23.427], [5.558, 9.638, 23.796], [2.56, 6.216, 17.671], [1.477, 6.181, 20.173], [2.797, 0.89, 22.029], [3.709, 8.733, 19.649], [4.262, 7.889, 23.427], [6.639, 6.111, 20.217], [3.657, 5.346, 16.092], [0.157, 1.065, 19.678], [2.792, 4.395, 22.031], [0.314, 6.14, 23.792], [7.61, 9.619, 18.19], [0.268, 0.896, 21.833], [4.263, 0.889, 23.426], [3.561, 0.612, 18.909], [1.485, 2.636, 20.187], [8.045, 0.888, 22.039], [8.135, 6.205, 18.409], [3.116, 2.641, 23.842], [3.116, 6.143, 23.847], [7.103, 4.758, 12.381], [4.263, 3.649, 16.009], [1.398, 7.853, 18.17], [8.417, 3.047, 14.438], [0.982, 6.651, 14.346], [1.267, 6.439, 12.222], [5.122, 8.799, 14.79], [6.406, 9.622, 20.077], [1.954, 4.359, 18.321], [9.907, 2.878, 12.446], [2.642, 9.365, 18.386], [2.651, 7.543, 14.545], [0.449, 2.148, 14.888], [7.731, 8.309, 14.253], [3.618, 7.966, 17.12], [5.489, 3.357, 14.613], [6.939, 3.314, 13.438], [6.005, 7.016, 12.909], [1.041, 5.885, 16.104], [0.238, 4.45, 12.044], [7.835, 10.014, 16.343], [9.657, 4.689, 16.147], [1.345, 0.852, 15.944], [6.496, 1.001, 18.156], [3.467, 8.869, 15.473]]}, "structure_after_r2SCAN": {"cell_angstrom": [10.5, 10.5, 29.0], "elements": "O Si Si O O Si Si O O Si O O O O O O Si Si O O O O O Si O O O O O Si O O Si Si Si O O O O O Si O Si O O Si O Si O O O O O O Si Si Si O Si O Si O O O O O Si Si Si O O O O O O O Hf O O Hf Hf O Hf O Hf O O Hf O O O Hf O O Hf O Hf O O Hf O O O O Hf O O O Hf Hf O O O Hf O Hf O Hf O O O Hf O Hf O Hf O O O Hf O O Hf O O Hf O Hf O O O Hf O O O Nb O O Nb O O O O O Ti O O O O O Ti O O Ti O Ti Ti O Ti", "tags": "0111011010010010000011001111000001011000110100110100011000110100110110001221211212112121121222211112112222122112222121112112211212111221221121221111111111111111111111111", "positions_angstrom": [[3.617, 1.126, 7.275], [2.301, 10.348, 12.746], [6.512, 8.416, 13.573], [8.135, 1.014, 10.12], [2.63, 7.328, 5.448], [9.882, 2.095, 13.869], [1.452, 1.905, 10.665], [6.095, 4.151, 5.685], [1.566, 3.493, 11.043], [1.507, 3.139, 6.071], [9.418, 0.23, 5.902], [2.071, 8.125, 9.979], [2.141, 4.634, 5.832], [0.182, 6.115, 5.894], [6.229, 2.908, 10.017], [10.441, 2.784, 5.739], [6.279, 2.517, 5.876], [1.749, 6.162, 6.224], [7.219, 9.412, 6.754], [8.988, 1.961, 7.825], [5.592, 0.439, 10.416], [0.341, 10.238, 16.144], [2.459, 2.173, 5.174], [8.832, 9.543, 6.855], [6.891, 1.867, 12.28], [4.62, 8.442, 10.871], [7.911, 6.816, 10.758], [1.472, 9.017, 12.32], [9.32, 8.074, 6.459], [2.61, 7.685, 8.544], [4.846, 8.746, 6.215], [6.202, 2.205, 7.474], [6.778, 5.261, 6.676], [6.766, 6.113, 11.671], [9.443, 6.507, 6.83], [1.559, 1.099, 12.067], [9.472, 0.554, 13.658], [1.699, 2.822, 7.666], [9.465, 6.393, 8.462], [7.808, 2.2, 5.424], [1.199, 7.806, 11.293], [5.6, 6.046, 10.547], [3.26, 8.761, 5.992], [10.21, 7.761, 10.689], [5.09, 1.649, 5.159], [9.194, 1.832, 6.2], [2.757, 1.604, 9.737], [5.097, 9.844, 11.48], [9.324, 9.931, 8.353], [9.868, 5.143, 10.743], [3.969, 6.852, 8.858], [2.619, 8.9, 7.469], [6.53, 4.688, 8.176], [3.13, 10.213, 16.618], [6.743, 1.54, 10.695], [3.077, 2.262, 8.302], [6.088, 8.315, 7.121], [6.265, 6.781, 6.631], [9.35, 6.531, 10.082], [3.83, 10.391, 12.278], [3.602, 1.123, 5.644], [0.175, 1.351, 9.824], [8.343, 5.433, 6.331], [1.749, 6.509, 7.832], [9.482, 8.182, 18.572], [2.421, 10.382, 14.36], [5.746, 3.326, 8.553], [9.322, 0.931, 9.045], [5.143, 7.392, 9.776], [5.972, 8.356, 8.754], [3.092, 10.142, 5.141], [4.138, 3.494, 8.402], [3.167, 2.51, 16.229], [0.677, 7.884, 21.804], [0.725, 9.635, 23.759], [9.348, 0.508, 18.861], [2.091, 9.634, 22.284], [10.78, 4.959, 14.0], [6.349, 9.571, 12.448], [7.34, 2.627, 22.303], [0.565, 7.728, 19.72], [5.929, 0.882, 21.814], [0.723, 4.494, 19.656], [7.548, 4.369, 18.389], [9.932, 4.378, 23.395], [4.598, 2.776, 19.996], [8.784, 9.631, 23.825], [5.895, 4.344, 19.604], [9.474, 3.11, 16.85], [8.451, 4.377, 22.016], [10.599, 7.897, 14.64], [7.34, 6.128, 22.302], [3.527, 9.632, 23.819], [8.786, 6.131, 23.824], [2.091, 2.633, 22.282], [7.02, 7.728, 18.113], [5.781, 7.648, 19.66], [10.413, 5.229, 17.948], [9.934, 2.861, 19.648], [7.343, 9.629, 22.298], [1.532, 9.682, 19.96], [4.692, 5.958, 18.996], [5.97, 2.627, 23.775], [5.924, 4.376, 21.816], [2.09, 6.134, 22.284], [3.206, 7.884, 22.0], [8.737, 5.801, 16.298], [8.455, 7.879, 22.011], [9.93, 7.88, 23.394], [8.414, 2.464, 18.385], [9.804, 6.08, 20.063], [5.926, 7.873, 21.816], [8.785, 2.627, 23.828], [9.932, 0.88, 23.393], [5.971, 6.125, 23.775], [9.355, 9.518, 14.858], [0.675, 4.382, 21.803], [5.739, 0.992, 19.74], [1.545, 1.338, 17.925], [5.17, 3.41, 17.707], [0.727, 2.633, 23.76], [3.214, 2.495, 18.475], [7.127, 2.577, 20.169], [4.673, 4.381, 23.397], [5.97, 9.629, 23.766], [2.974, 6.213, 17.656], [1.9, 6.18, 20.147], [3.208, 0.881, 21.998], [4.138, 8.718, 19.567], [4.673, 7.88, 23.397], [7.054, 6.086, 20.194], [4.057, 5.385, 16.085], [0.562, 1.052, 19.652], [3.204, 4.386, 22.001], [0.726, 6.131, 23.761], [8.02, 9.596, 18.175], [0.679, 0.887, 21.803], [4.675, 0.88, 23.395], [3.997, 0.605, 18.822], [1.908, 2.616, 20.157], [8.457, 0.88, 22.008], [8.555, 6.199, 18.385], [3.528, 2.632, 23.811], [3.528, 6.134, 23.816], [7.243, 4.71, 12.306], [4.584, 3.661, 15.962], [1.795, 7.85, 18.126], [8.57, 2.938, 14.449], [1.3, 6.631, 14.334], [1.41, 6.433, 12.204], [5.438, 8.837, 14.737], [6.826, 9.615, 20.052], [2.38, 4.361, 18.317], [10.012, 2.905, 12.454], [3.054, 9.364, 18.31], [2.958, 7.56, 14.452], [0.694, 2.161, 14.838], [8.025, 8.35, 14.014], [3.98, 7.996, 17.043], [5.704, 3.349, 14.5], [7.151, 3.252, 13.367], [6.169, 6.978, 12.901], [1.465, 5.848, 16.068], [0.38, 4.452, 12.043], [8.113, 9.863, 16.296], [10.074, 4.693, 16.137], [1.6, 0.873, 15.915], [6.923, 0.992, 18.126], [3.769, 8.885, 15.396]]}, "run_times": ["melt and quench of 2 cells with the learned potential PET-MAD, 64 runs (169 atoms): 2,472 to 5,498 s each on 4 vCPUs (AMD EPYC, Intel Xeon).", "r²SCAN relaxation, 127 runs (169 atoms): 113 to 826 s each on 16 vCPUs (AMD EPYC, Intel Xeon).", "HSE06 single point, 4 runs (169 atoms): 507 to 950 s each on 16 vCPUs (AMD EPYC, Intel Xeon)."]}